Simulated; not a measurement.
{"formula": "Cu2Au3Zn4", "space_group": "Immm", "property": "optical response and colour of a metal", "method": {"name": "r²SCAN", "program": "dft", "known_error": "In our tests on 21 metals, its reflectance near 633 nm missed the measured one by 4 percentage points in the median, but by 19 to 28 in copper, TiN and AuAl₂, and in an earlier test by 38 in VN."}, "notes": ["The spectrum is that of independent particles, without local fields or spin–orbit coupling. The free electrons' damping isn't calculated, but taken as 0.1 eV. The transitions between bands are smeared by 0.1 eV, and their lifetimes, which would smooth peaks and dips, are left out.", "A reflectance is a flat surface's at normal incidence, and the colour is that of its mirror reflection in daylight. They and ε are means over polarisations. The film is free-standing and has that mean ε, and the sunlight is AM1.5G. The sphere is far smaller than the wavelength, and a value for a range is a mean over photon energy.", "r²SCAN puts the filled d bands of Cu and Au too high, so any transitions from them begin too low, in a true metal by some tenths of an eV.", "The lowest plasmon is taken as the first energy at which ε₁ rises through zero with an ε₂ under 2, or under 5 if that zero is sharp."], "structure": {"cell": {"a": 2.861, "b": 7.211, "c": 13.018}, "sites": [["Cu", "4g", 0, 0.3279, 0], ["Au", "2b", 0, 0.5, 0.5], ["Au", "4i", 0, 0, 0.3485], ["Zn", "8l", 0, 0.1775, 0.1679]], "relaxed_in": "r²SCAN", "starting_structure": "a calculated one from the Alexandria database"}, "values": {"unscreened_plasma_energy_of_free_electrons_eV": 7.55, "least_unscreened_plasma_energy_over_polarisations_eV": 7.25, "polarisation_of_plasmon_and_onset": "none, as they are those of the mean ε", "lowest_plasmon_eV": null, "interband_onset_eV": null, "reflectance_percent": {"450 nm": 55, "550 nm": 70, "633 nm": 83, "650 nm": 85}, "permittivity_at_633_nm": {"ε1": -16, "ε2": 7.1}, "interband_ε2": {"0.5 eV": 118, "0.75 eV": 56, "1 eV": 30, "1.25 eV": 18, "1.5 eV": 11, "2 eV": 6.3, "3 eV": 9.8, "5 eV": 4.6}, "plasmonic_quality_−ε1/ε2_at_633_nm": 2.3, "colour_CIELAB": {"L*": 88, "a*": 4, "b*": 14, "C*": 14}, "sunlight_absorbed_by_an_opaque_piece_percent": 20, "daylight_through_a_10_nm_film_percent": 39, "width_of_hyperbolic_range_eV": 0.0, "absorption_of_a_small_sphere_in_water_um2_per_um3": {"400 to 700 nm": 22, "700 to 1350 nm": 1.4}, "mean_interband_ε2_from_800_to_2500_nm": 40}, "ground_state": {"method": "r²SCAN", "program": "dft", "energy_above_hull_meV_per_atom": 95, "magnetic_order": "none"}, "notes_on_the_results": {"notes": ["The free electrons' plasma energy is 7.55 eV (7.2 along a, 7.7 along b and 7.6 along c). The mean ε₁ first rises through zero at 10.67 eV, but with an ε₂ of 2.1 that is too damped to count as a plasmon. With such a loss a zero counts only if its width is under a fifth of its energy, and this one's width is more than that energy. The mean ε has no plasmon up to 23 eV.", "Up to 8 eV, the mean ε₂ of the transitions between bands has a local peak of 9.8 at 3.0 eV. It is already over 1 at 0.3 eV, the lowest energy that is looked at, so no onset is given.", "At 633 nm, depending on the polarisation, it reflects 82% along a, 83% along b and 85% along c, a contrast of 3 points.", "The absorption of a small sphere of it in water has no strong, clear peak between 0.5 and 5 eV, but rises to 100 μm² per μm³ by 5 eV. The sphere's plasmon needs ε₁ near −3.5 and a small ε₂."]}, "run_times": {"this_property": ["r²SCAN single point with independent-particle optics (9 atoms, 480 k-points, 240-point k-mesh for the optics, 116 bands, k·p interpolation between the k-points): 1.9 min on 4 vCPUs (Intel Xeon)."]}}